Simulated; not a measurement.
{"formula": "Mn2PtAu4", "space_group": "C2/m", "property": "orbital make-up of the electronic states", "method": {"name": "r²SCAN, with Löwdin's projections of the states", "program": "our DFT code", "known_error": "In our tests on 61 crystals, our DFT code and VASP agreed within 0.05 eV on a centre and 1 point on a share nine times in ten, but another choice of orbitals often changes a share by 10 to 60% of itself, and typically moves a centre by 0.1 eV, or by 0.3 for an early metal's d and 0.7 for a metal's p."}, "notes": ["Our DFT code projects the states on free atoms' orbitals, made orthogonal by Löwdin's method, and our own script averages over energy, so counts and shares are approximate.", "A shell's centre is the mean energy of the middle 80% of its filled states, over all its element's atoms, and its marks are the means around their 10% and 90% points. Its count includes its share of the bonds, so a formally empty shell has one too.", "Energies are from the Fermi level, and states are counted down to −12 eV. A shell may have gaps between its marks, so its centre is a mean and needn't be a level. Weight in a distant band can pull a mark far out, and the centre too.", "Densities of states are of both spins, and are converged to about 5%, except beside narrow peaks and in dips. Those at the Fermi level are averaged over about 0.1 eV, so beside a steep edge they take in its tail.", "These states are calculated without spin–orbit coupling, which would split Au 5d and Pt 5d.", "The remaining notes are on the crystal's structure and ground state.", "r²SCAN can give a metal moments that are too large, or that the real one lacks, and can choose the wrong order."], "caution": "Some of these results are doubtful; see the notes after them.", "structure": {"cell": {"a": 9.264, "b": 3.891, "c": 6.436, "beta": 96.8}, "sites": [["Mn", "4i", 0.4275, 0, 0.2707], ["Pt", "2a", 0, 0, 0], ["Au", "4i", 0.136, 0, 0.4298], ["Au", "4i", 0.2847, 0, 0.8551]], "relaxed_in": "r²SCAN", "starting_structure": "a calculated one from the Alexandria database"}, "values": {"filled_shells": {"Mn 3d": {"electrons_per_atom": 5.5, "centre_eV": -3.33, "lower_mark_eV": -5.4, "upper_mark_eV": -1.7}, "Pt 5d": {"electrons_per_atom": 9.3, "centre_eV": -2.95, "lower_mark_eV": -5.8, "upper_mark_eV": -1.3}, "Au 5d": {"electrons_per_atom": 9.7, "centre_eV": -4.78, "lower_mark_eV": -6.5, "upper_mark_eV": -2.5}}, "states_at_the_fermi_level_per_eV_per_atom": 0.31, "mean_states_per_eV_per_atom_in_ranges_from_the_fermi_level": {"−1.5 to 0 eV": 0.45, "−0.3 to 0 eV": 0.3, "0 to 0.3 eV": 0.3, "0 to 1.5 eV": 0.37}, "shares_at_the_fermi_level_percent": {"Mn 3d": 22, "Au 5d": 12, "Pt 5d": 12, "the rest": 54}, "states_at_the_fermi_level_per_eV_per_atom_of_its_element": {"Mn 3d": 0.24, "Pt 5d": 0.25, "Au 5d": 0.065}}, "ground_state": {"method": "r²SCAN", "program": "our DFT code", "energy_above_hull_meV_per_atom": 60, "magnetic_order": "ferromagnetic"}, "notes_on_the_results": {"notes": ["Within 1.5 eV of the Fermi level the density of states, per eV and atom and averaged over about 0.1 eV, is highest (1.01) at the lower end of that range. Within 1.5 eV of the Fermi level it is lowest (0.29) at +0.40 eV.", "The rest of the states lies in shells that aren't named, such as most elements' outer s, or in no orbital, as between the atoms. At the Fermi level it is so large that the named shells are a poor description. Most metals' empty p shells aren't projected on, so their neighbours' counts and shares take in part of that weight."]}, "run_times": {"this_property": ["Our DFT code, r²SCAN single point with density of states (7 atoms, 600 k-points, 3,564-point k-mesh for the density of states, spin-polarised): 1.7 min on 16 vCPUs (AMD EPYC)."]}}